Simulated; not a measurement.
{"step": "dmap* + H2O* → Hdmap* + OH*", "abbreviations": {"Hdmap": "1-dimethylamino-2-propanol, C5H13NO", "dmap": "1-dimethylamino-2-propoxide, C5H12NO"}, "face": "Cu(111)", "about": "Part of a network of reactions for the thermal atomic layer deposition of Cu on itself. The slab was cut from the crystal at rev-vdW-DF2's lattice (a = 3.608 Å), and is 6.2 Å thick, with its lowest 50% of atoms held. In rev-vdW-DF2's tests of this slab with Cl, CO and an adatom, a finer k-mesh than the energies' moved an energy of adsorption by up to 0.02 eV (1.4%), a wider cell (where the site was the same) by 0.03 eV (2.2%), and more held layers by 0.04 eV (3.0%), where the percentages are of those energies' mean size.", "method": "Plane-wave PAW DFT in our DFT code. rev-vdW-DF2 made the structures and vibrations, from starts that learned potentials proposed, and r²SCAN+rVV10, optB88-vdW and RPBE are single points on those structures. optB88-vdW is close kin to rev-vdW-DF2, so their agreement shows little, and RPBE has no dispersion, so it binds large fragments too weakly. A star marks what is adsorbed. Each fragment is alone in its cell on a clean face, where a film that grows is crowded and rough. Energies are electronic, with no zero-point energy unless they say so. The slab is Cu64, with its lowest 32 atoms held, in a cell of 0.90 nm² by 25 Å, with a dipole correction. Its k-mesh is 2×2 shifted for structures and 4×4 shifted for energies, which are extrapolated from a Gaussian smearing of 0.2 eV. Each energy had a search for lower electronic states. rev-vdW-DF2's also tested for a magnet, and the other methods have spin only where it found one. Wavenumbers are with the slab held still, so by the reduced mass the stretch of a bond to one of its atoms is too low, by up to about half where that atom is much the lighter. Reactants and products are each at their lowest found, and apart, from runs that aren't among those timed here. Atoms count as bonded within 1.22 times the sum of their covalent radii plus 0.1 Å, and hollows of different stacking aren't told apart.", "search": "The learned potential PET-MAD began 18 scans and 40 guesses with the bonds half made, and refined the lowest, which it also tried at 24 other places. Another learned potential climbed from 32 copies of the lowest tops. DFT tried 4 of the lowest paths, and a lower one may exist. Moves between sites and conformers are taken to be faster than the step. One calculator jumped between all these structures, which is the likely cause of any warning on its trajectory's energy.", "known_errors": ["Against 15 barriers of small molecules on Ru, Rh, Ir and NiAl, derived from measurements (three are those of functionals that match molecular beams, one of them RPBE), the mean absolute error was 0.41 eV (46% of the mean size) in rev-vdW-DF2, 0.50 (55%) in r²SCAN+rVV10, 0.35 (39%) in optB88-vdW and 0.16 (18%) in RPBE. On average rev-vdW-DF2 put the 7 from the gas 0.56 eV (77%) too low, the 5 splittings on the surface 0.29 eV (31%) too low and the 3 recombinations 0.28 eV (22%) too high. In rev-vdW-DF2, 29 differences between them of over 0.2 eV (0.87 on average) were 58% off, and 86% had the right sign. So rev-vdW-DF2 missed our pass mark (0.2 eV and 25%, with differences under 50% off and 85% right in sign). RPBE met it. Trends between faces are barely tested. No measured case had a halogen, a precursor or a large ligand, or was on Mo or a silicide.", "A random 162 steps were searched again on PET-MAD alone, about three times as hard and from another seed. In rev-vdW-DF2 its top was over 0.1 eV lower (about 14% of a typical barrier) in 24, and that much higher in 11. Only 10 of the lower ones were converged saddles that lead to the products, and those were at most 0.5 eV lower.", "As a test of the program alone, VASP made r²SCAN+rVV10 single points on the same structures for 1099 steps of smaller fragments without spin. Its barriers differed from our DFT code's by a mean 0.004 eV (0.6% of their mean size), and by at most 0.03."], "outcome": "The top is a saddle that was converged on DFT's forces, with a negative curvature along its mode. DFT relaxations from its two sides gave the structures before and after it. Those could stop at 0.05 eV/Å, so either may be a shelf and no true minimum.", "top_above_the_reactants_eV": {"rev-vdW-DF2": 0.24, "r²SCAN+rVV10": 0.34, "optB88-vdW": 0.21, "RPBE": 0.22, "range": "0.13 eV, 51% of their mean size (0.13 eV without RPBE)"}, "reaction_energy_eV": {"rev-vdW-DF2": 0.3, "r²SCAN+rVV10": 0.36, "optB88-vdW": 0.29, "RPBE": 0.2, "range": "0.16 eV, 56% of their mean size (0.07 eV without RPBE)", "signs": "agree"}, "rates": {"about": "By transition-state theory, at kT/h over the highest in free energy of the top and the two sides, with no tunnelling, diffusion or count of equivalent paths. Where two fragments meet, a constant is per site, and is to be multiplied by both coverages. The adsorbate's atoms vibrate harmonically on a rigid slab, with imaginary modes and those under 50 cm⁻¹ raised to that, which understates the entropy of what is loosely bound.", "°C": [200, 300, 400], "forward": {"rev-vdW-DF2_zero_point_change_to_the_top_eV": -0.03, "rev-vdW-DF2_prefactor_over_the_top_at_300_°C_per_s": "1.7e+11", "log10_rate_constant_per_s": {"rev-vdW-DF2": [9.1, 9.4, 9.6], "r²SCAN+rVV10": [8.1, 8.5, 8.9], "optB88-vdW": [9.4, 9.7, 9.8], "RPBE": [9.3, 9.6, 9.7], "range": [1.3, 1.2, 0.9], "range_without_RPBE": [1.3, 1.2, 0.9]}}, "backward": {"rev-vdW-DF2_zero_point_change_to_the_top_eV": -0.02, "rev-vdW-DF2_prefactor_over_the_top_at_300_°C_per_s": "6.1e+11", "log10_rate_constant_per_s": {"rev-vdW-DF2": [12.8, 12.6, 12.4], "r²SCAN+rVV10": [12.3, 12.2, 12.1], "optB88-vdW": [12.9, 12.7, 12.5], "RPBE": [11.8, 11.7, 11.7], "range": [1.1, 1.0, 0.8], "range_without_RPBE": [0.6, 0.5, 0.4]}}}, "in_rev-vdW-DF2": {"apart": {"dmap*": "O to 3 Cu; N to 1 Cu", "H2O*": "no bond to the slab", "Hdmap*": "N to 1 Cu", "OH*": "O to 3 Cu"}, "along_the_path": {"before": {"eV_against_the_top_on_the_structures_mesh": -0.06, "parting_O20–H21_Å": 1.06, "forming_O7–H21_Å": 1.42, "bonded": "O to 1 Cu (×2); N to 1 Cu"}, "top": {"eV_against_the_top_on_the_structures_mesh": 0.0, "parting_O20–H21_Å": 1.39, "forming_O7–H21_Å": 1.08, "bonded": "O to 1 Cu (×2)"}, "after": {"eV_against_the_top_on_the_structures_mesh": -0.02, "parting_O20–H21_Å": 1.6, "forming_O7–H21_Å": 1.02, "bonded": "O to 1 Cu; O to 2 Cu"}}, "at_the_top": {"bonds_to_the_slab_Å": {"O7–Cu(s)": [2.04], "O20–Cu(s)": [2.01]}, "own_bonds_Å": {"C1–C5": 1.52, "C5–O7": 1.42, "C5–C8": 1.52, "C8–N11": 1.48, "N11–C12": 1.48, "N11–C16": 1.47}, "bader_charge_e": -0.57, "bader_charges_e": {"C1": 0.01, "C5": 0.52, "O7": -1.13, "C8": 0.3, "N11": -0.93, "C12": 0.3, "C16": 0.29, "O20": -1.14}, "work_function_eV": {"clean": 5.02, "with_it": 3.62}, "d_band_centre_of_the_bonded_atoms_when_clean_eV": -2.44, "largest_move_of_a_slab_atom_Å": 0.22, "wavenumbers_cm-1": "17i 53 55 69 91 114 165 183 194 207 240 290 300 312 331 345 406 430 443 464 487 553 627 811 847 899 924 994 1010 1055 1070 1079 1114 1134 1148 1176 1224 1259 1298 1322 1349 1360 1378 1403 1410 1416 1424 1430 1433 1438 1449 1463 1835 2848 2855 2865 2871 2896 2919 2948 2980 2985 2988 3015 3036 3662", "structure_Å": "C1 0.00 0.00 3.54; H2 -0.98 -0.48 3.65; H3 -0.07 0.73 2.72; H4 0.23 0.54 4.47; C5 1.07 -1.04 3.23; H6 1.10 -1.78 4.06; O7 0.76 -1.77 2.05; C8 2.44 -0.39 3.10; H9 2.36 0.51 2.45; H10 2.72 -0.03 4.11; N11 3.52 -1.24 2.55; C12 3.53 -2.59 3.14; H13 4.40 -3.13 2.75; H14 3.60 -2.54 4.25; H15 2.62 -3.13 2.85; C16 4.80 -0.58 2.88; H17 5.64 -1.15 2.45; H18 4.93 -0.53 3.98; H19 4.82 0.44 2.47; O20 -1.12 -3.35 1.93; H21 -0.07 -2.46 2.17; H22 -1.06 -4.20 2.41; Cu(s) 0.82 -1.30 0.07; Cu(s) -0.51 -3.61 0.04"}}, "notes": ["In rev-vdW-DF2, optB88-vdW the top lies below the reactants or the products, so the barrier is only the rise to the higher of those."], "run_times": ["a search for a fragment's poses with the learned potential PET-MAD (83 atoms): 927 s on 16 vCPUs (Intel Xeon).", "a search for a step's saddles with the learned potential PET-MAD (86 atoms): 1,508 s on 16 vCPUs (AMD EPYC).", "rev-vdW-DF2 search for a saddle and its ends in our DFT code, with the learned potential PET-MAD choosing the steps, 2 runs (86 atoms): 286 to 612 s each on 16 vCPUs (AMD EPYC).", "rev-vdW-DF2 relaxation of a slab in our DFT code (64 atoms): 33 s on 16 vCPUs (AMD EPYC).", "rev-vdW-DF2 single point on a slab in our DFT code, with a search for lower electronic states, 3 runs (64 to 86 atoms): 22 to 346 s each on 16 vCPUs (AMD EPYC).", "r²SCAN+rVV10 single point on a slab in our DFT code, with a search for lower electronic states, 2 runs (64 to 86 atoms): 210 to 1,317 s each on 16 vCPUs (AMD EPYC, Intel Xeon).", "optB88-vdW single point on a slab in our DFT code, with a search for lower electronic states, 2 runs (64 to 86 atoms): 73 to 80 s each on 16 vCPUs (AMD EPYC, Intel Xeon).", "RPBE single point on a slab in our DFT code, with a search for lower electronic states, 2 runs (64 to 86 atoms): 50 to 51 s each on 16 vCPUs (AMD EPYC).", "searches for saddles and their ends with a learned potential, and not DFT (86 atoms): 23 s on one shared H100.", "rev-vdW-DF2 force constants of an adsorbate by finite differences in our DFT code, 4 runs (86 atoms): 587 to 1,452 s each on 16 vCPUs (AMD EPYC, Intel Xeon)."]}